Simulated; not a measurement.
{"formula": "C3H10Cl5Hg2N", "space_group": "P-1", "property": "refractive index and optical absorption", "method": {"name": "r²SCAN+rVV10 by independent particles, moved to HSE06's gap, without excitons, local fields, phonons or spin–orbit coupling", "program": "dft", "known_error": "In our tests on three crystals of molecules or rare-gas atoms the refractive index was 6 to 9% too high, partly because their relaxed cells are denser than the measured ones."}, "notes": ["Local fields, which are strong in a molecule or a molecular ion, would lower the index most along its bonds, and can halve the birefringence. If p, d or f levels of Hg form a band edge, spin–orbit coupling mixes them, which can brighten a weak or forbidden transition, though not one that parity forbids, and can shrink the spread between polarisations.", "The onsets rest on HSE06's gap, which is too narrow in such crystals, and leave out excitons, which lower a real edge and so take back much of that error, or reverse it. In our two tests, that gap lay 0.3 and 0.4 eV above the measured edge of absorption.", "The remaining notes are on the crystal's structure and ground state.", "In a crystal of molecules, the gap in r²SCAN+rVV10 was typically 35 to 45% narrower than by G₀W₀ in our tests."], "structure": {"cell": {"a": 6.063, "b": 9.892, "c": 10.626, "alpha": 94.87, "beta": 103.86, "gamma": 97.5}, "sites": [["N", "2i", 0.0671, 0.3495, 0.2172], ["H", "2i", 0.0467, 0.72, 0.7537], ["H", "2i", 0.0741, 0.7178, 0.9827], ["H", "2i", 0.0559, 0.4836, 0.7], ["H", "2i", 0.0808, 0.5528, 0.1728], ["H", "2i", 0.1422, 0.1901, 0.0977], ["H", "2i", 0.2011, 0.5458, 0.8663], ["H", "2i", 0.2218, 0.3593, 0.0604], ["H", "2i", 0.2629, 0.4058, 0.4113], ["H", "2i", 0.3531, 0.2713, 0.3222], ["H", "2i", 0.4107, 0.4444, 0.2888], ["Hg", "2i", 0.1834, 0.8658, 0.4252], ["Hg", "2i", 0.4298, 0.1064, 0.8417], ["C", "2i", 0.0355, 0.522, 0.7948], ["C", "2i", 0.0906, 0.2907, 0.0884], ["C", "2i", 0.2905, 0.3692, 0.3178], ["Cl", "2i", 0.0888, 0.9272, 0.2029], ["Cl", "2i", 0.1735, 0.6662, 0.5326], ["Cl", "2i", 0.3063, 0.1065, 0.5601], ["Cl", "2i", 0.4012, 0.8686, 0.8521], ["Cl", "2i", 0.4976, 0.3468, 0.871]], "relaxed_in": "r²SCAN+rVV10", "starting_structure": "a calculated one from the Materials Project"}, "values": {"refractive_index_at_long_wavelengths": 1.76, "electronic_permittivity": 3.09, "refractive_index_at_589_nm": 1.79, "refractive_index_at_589_nm_by_polarisation": {"at 10° from a": 1.73, "at 29° from c": 1.77, "at 14° from b": 1.87}, "birefringence_at_long_wavelengths": 0.128, "birefringence_at_589_nm": 0.14, "abbe_number": 29, "onset_of_direct_absorption_at_1_per_μm_eV": 4.27, "onset_above_band_gap_eV": 0.11, "onset_of_direct_absorption_at_10_per_μm_eV": 4.82, "direct_absorption_at_589_nm_per_μm": 0, "efficiency_of_an_ideal_solar_cell_0.5_μm_thick_by_direct_absorption_percent": 0.0}, "ground_state": {"method": "r²SCAN+rVV10", "program": "dft", "energy_above_hull_meV_per_atom": 62, "magnetic_order": "none"}, "notes_on_the_results": {"notes": ["Every transition is moved up by 0.92 eV, which makes the least direct gap 4.25 eV, as in HSE06. The band gap in HSE06 is 4.16 eV, and without phonons nothing is absorbed between the two.", "The transition across r²SCAN+rVV10's least direct gap, at Γ, is weak: its Kane energy 2|p|²/m is 0.94 eV, as a mean over polarisations. The first transition at that point whose mean Kane energy is 1 eV or more lies 2.08 eV higher.", "Some polarisation reaches 1 per μm at 4.25 eV, and at 4.69 eV all of them do, a spread of 0.44 eV. The first polarisation lies at 50° from b and the last at 7° from a, 86° apart.", "Up to 11 eV, the mean ε₂, smoothed by 0.1 eV, has peaks of 1.6 at 5.6 eV, 3.2 at 7.3 eV, 2.5 at 8.4 eV and 2.7 at 10.2 eV."]}, "run_times": {"this_property": ["HSE06 single point with band energies (42 atoms, 12 k-points, bands at 6 k-points): 25 s on 32 vCPUs (Intel Xeon).", "r²SCAN+rVV10 single point with independent-particle optics (42 atoms, 32 k-points, 231 bands, k·p interpolation between the k-points): 40 s on 16 vCPUs (Intel Xeon).", "r²SCAN+rVV10 single point with independent-particle optics (42 atoms, 32 k-points, 1 k-point for the optics, 67 empty bands): 35 s on 16 vCPUs (Intel Xeon).", "Together these used 33 vCPU-minutes."]}}